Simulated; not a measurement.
{"reaction": "[Cr(H₂O)₆]³⁺ + C₂H₄NO₂⁻ ⇌ [Cr(C₂H₄NO₂)(H₂O)₄]²⁺ + 2 H₂O", "what": "Binding of C₂H₄NO₂⁻, to give Cr(III) with 1 × glycinate, at a net charge of +2", "ligand": {"name": "glycinate", "as_a_neutral_molecule": "C₂H₅NO₂", "SMILES_without_its_movable_protons,_and_with_its_donors_numbered": "[NH2:1]CC([O-:2])=[O:3]"}, "about": "An equilibrium in water at 25 °C and infinite dilution, of the sort that decides what wet etches, cleans and polishes dissolve and keep in solution. A complex here has one central atom, and is given in its lowest form found, with whatever number of bound waters that has. Ions and ligands are crossed to fill series, so many of these species would really precipitate, polymerise or react further, or form too slowly to be seen, and none of that is considered.", "series": ["Binding of C₂H₄NO₂⁻, to give M(III) with 1 × glycinate, at a net charge of +2", "Binding of L, with a charge of −1, to give Cr(III) with 1 × L, at a net charge of +2", "Binding of C₂H₄NO₂⁻, to give Cr(III) with n × glycinate, at a net charge of +3 − n"], "method": {"solvent": "There are two models of the water, both inside a continuum. The fuller one gives each solute 12 explicit outer waters, beyond any that are bound to its centre. The other has no outer waters. The continuum has no hydrogen bonds, and hydrates small or highly charged ions too weakly, so without outer waters a reaction that neutralises charge is often too favourable by many powers of ten.", "structures": "The learned potential OrbMol-v2, with a cheap continuum and corrections from DFT, searched the number of bound waters, the donors, the protons' places, the shape and the conformation. The lowest forms were then relaxed in B3LYP-D4 by PySCF, in C-PCM water with SMD's radii, with def2-SVP on H to F, def2-TZVP on heavier atoms (less the main groups' f functions), and diffuse functions on N, chalcogens and halogens. They were ranked by their free energy in ωB97M-V, the main method, less 8 kJ/mol for each bound water, which is our estimate of its gain from outer waters. The lowest was given outer waters, as were any close second and any likely form with one or two more bound waters, which may last only among outer ones. The lowest of those was then taken, by that method and the potential's vibrations, or by DFT's own where those were in doubt. It's used in every method. The model with no outer waters uses the form from which that cluster was begun, which needn't be its own lowest. Except under its clusters, a species is described below as it is with no outer waters.", "outer_waters": "The learned potential searched about 250 arrangements of the outer waters on that form, and B3LYP-D4 relaxed the whole of the likeliest cluster in which the solute keeps its protons and ligands. Its vibrations are from one-sided differences of DFT's forces, less the potential's estimate of their anharmonic error. A solute X has the chemical potential of X(H₂O)₁₂, less that of (H₂O)₁₂ at a twelfth of the liquid's concentration. One minimum so stands for the liquid's many arrangements. Bound waters may come off as it relaxes, which leaves more than 12 outer ones, and those further ones are subtracted at water's own chemical potential. The solute's conformation isn't searched again among the waters, so it may keep an inner hydrogen bond that they would really open. A free ligand, or an ion with only water's ligands, usually has the mean of two or three independent searches. Any CCSD(T) value with outer waters is ωB97M-V's, plus what CCSD(T) changes in the reaction without them, in which each proton is for this counted as H₃O⁺ less H₂O. There is none if a species has another form among the waters.", "free_energies": "All methods share the terms for nuclear motion: a rigid rotor with B3LYP-D4's unscaled harmonic vibrations, from differences of its forces, with Grimme's free-rotor entropy for modes under about 100 cm⁻¹. Small imaginary wavenumbers, which waters' nearly free turns often give, count as real. The terms include the spin's multiplicity and the symmetry number, which for a complex and its clusters is that of its donors on the nearest ideal polyhedron, halved if it's chiral and its ligand isn't. A linear complex has the whole molecule's, if that is larger. Other forms, conformers and orbital degeneracy aren't counted. Solutes are at 1 mol/L, and water is the pure liquid.", "energies": "Final energies are single points by PySCF, in the def2-TZVPD basis with density fitting, in SMD's continuum of water at 25 °C, with SMD18's radii for Br and I and at least 2 Å for each metal. Elements past Kr have def2's scalar-relativistic core potentials, and there is no other relativity, no spin–orbit coupling and no counterpoise correction. The second continuum is C-PCM, with 1.2 times the van der Waals radii (1.32 Å for H, and at least 2.4 Å for metals) and no surface tensions. The values in a vacuum are on the same structures. There most ions with two or more negative charges don't bind their last electrons, which only the basis holds in. Open shells are unrestricted. Several fillings of the centre's open shell were tried where its levels lie close.", "water": "With outer waters, a water molecule's chemical potential is the step from (H₂O)₁₂ to (H₂O)₁₃, by the means of about 16 searches of each. Without them, it's that of one molecule in the continuum, at 55.34 mol/L.", "properties": "Charges, spins and Wiberg's bond orders are of ωB97M-V's orbitals in SMD, in intrinsic atomic orbitals that are built on the free atoms' Hartree–Fock orbitals. The frontier levels are that calculation's too, where the lowest empty one is often a diffuse state, and the dipole is about the centre of mass.", "tests": "Of 464 species that were searched again with twice the starts, 13 came out over 14 kJ/mol lower with outer waters, which is 2.5 powers of ten in a constant, and 13 as much higher. The largest fall was 25 kJ/mol. Of 925 searches of outer waters on ions that had several, 1 ended over 25 kJ/mol above their middle one, or the lower of two. Such a stray is left out, but wouldn't be noticed in a complex with a ligand, which nearly always has only one. In 189 reactions with no outer waters, ωB97M-V/def2-QZVPPD was 2.9 kJ/mol from the main method on average (4.2% of their free energies' mean size). In 189 reactions with no outer waters, ωB97M-V by Psi4 was 0.9 kJ/mol from the main method on average (1.3% of their free energies' mean size).", "runs": "The runs below include those on rival forms, whose warnings needn't apply to the forms that are used."}, "results": [{"model": "with 12 outer waters", "equation": "[Cr(H₂O)₆]³⁺ + C₂H₄NO₂⁻ ⇌ [Cr(C₂H₄NO₂)(H₂O)₄]²⁺ + 2 H₂O", "known_error": "Against 553 binding constants that were measured, or follow from measured constants, ωB97M-V's values with 12 outer waters were 2.5 powers of ten off on average (50% of their mean size), with a mean error of +1.8. The other methods' average misses were: PBE0-D3(BJ) 3.3, r²SCAN-D4 2.9, CCSD(T) 2.5 (on 131). Between like-charged cases that differ only in the ion or the ligand, the 2741 changes were off by 67% of their measured mean size, and 92% of the 1754 of a power of ten or more had the right sign. Within one oxidation state, the 2708 changes were off by 67% of their measured mean size, and 92% of the 1736 of a power of ten or more had the right sign. The check of ωB97M-V, whose marks were 2 powers of ten, 50% and 85%, was missed. For the 172 with a ligand that we class, like this one, as binding by two donors, the mean error was +2.3, with a standard deviation of 1.8. For the 51 with this case's charges, the mean error was +0.3, with a standard deviation of 2.1. For the 16 with this ion, the mean error was +0.8, with a standard deviation of 3.0. For the 20 with this ligand, the mean error was +0.5, with a standard deviation of 1.9.", "scatter": "Independent searches of one solute's outer waters scatter by about 6 kJ/mol, which here is a standard deviation of about 1.3 in the value.", "log₁₀ K of binding": {"ωB97M-V": 10.9, "PBE0-D3(BJ)": 11.8, "r²SCAN-D4": 10.0}, "agreement": "The 3 methods agree in sign, and span 1.8, or 17% of ωB97M-V's value. They share the structures and the model of the water, whose errors aren't in that spread."}, {"model": "with no outer waters", "equation": "[Cr(H₂O)₆]³⁺ + C₂H₄NO₂⁻ ⇌ [Cr(C₂H₄NO₂)(H₂O)₄]²⁺ + 2 H₂O", "known_error": "Against 553 binding constants that were measured, or follow from measured constants, ωB97M-V's values with no outer waters were 9.3 powers of ten off on average (185% of their mean size), with a mean error of +9.3. The other methods' average misses were: PBE0-D3(BJ) 10.0, r²SCAN-D4 10.1, LC-ωPBE-D3(BJ) 10.4, CCSD(T) 9.1 (on 188). Between like-charged cases that differ only in the ion or the ligand, the 2741 changes were off by 121% of their measured mean size, and 93% of the 1754 of a power of ten or more had the right sign. Within one oxidation state, the 2708 changes were off by 120% of their measured mean size, and 93% of the 1736 of a power of ten or more had the right sign. The check of ωB97M-V, whose marks were 2 powers of ten, 50% and 85%, was missed. For the 172 with a ligand that we class, like this one, as binding by two donors, the mean error was +9.8, with a standard deviation of 4.6. For the 51 with this case's charges, the mean error was +10.5, with a standard deviation of 5.4. For the 16 with this ion, the mean error was +14.1, with a standard deviation of 9.2. For the 20 with this ligand, the mean error was +7.0, with a standard deviation of 3.0.", "log₁₀ K of binding": {"ωB97M-V": 23.0, "PBE0-D3(BJ)": 24.3, "r²SCAN-D4": 24.0, "LC-ωPBE-D3(BJ)": 24.8}, "agreement": "The 4 methods agree in sign, and span 1.8, or 8% of ωB97M-V's value. They share the structures and the model of the water, whose errors aren't in that spread.", "in_another_continuum": {"ωB97M-V in C-PCM": 32.3}}], "free_energy's_parts_kJ_per_mol": {"ωB97M-V energy in a vacuum": -1313.4, "ωB97M-V SMD solvation": 1195.9, "B3LYP-D4 nuclear motion, with spin and symmetry": -13.6, "total with no outer waters": -131.1, "ωB97M-V change to the model with outer waters": 68.7, "total with 12 outer waters": -62.4}, "species": [{"species": "[Cr(H₂O)₆]³⁺", "spin": "quartet", "spins_tried": ["quartet"], "ωB97M-V_⟨S²⟩": 3.763, "coordination_number": 6, "shape": "octahedral", "bonds_to_the_centre": [{"donor": "H₂O", "B3LYP-D4_lengths_Å": [1.988, 1.991, 1.991, 1.993, 1.995, 1.996], "ωB97M-V_bond_orders": [0.37, 0.37, 0.37, 0.37, 0.36, 0.36]}], "ωB97M-V_charges_e": {"Cr": 1.64, "H₂O, on average": 0.23}, "ωB97M-V_spin_on_the_centre": 2.94, "most_positive_proton": {"on": "O", "ωB97M-V_charge_e": 0.457, "B3LYP-D4_bond_length_Å": 0.974}, "ωB97M-V_levels_eV": {"highest filled": -12.449, "lowest empty": -0.584}, "ωB97M-V_dipole_D": 4.31, "ωB97M-V_SMD_solvation_energy_kJ_per_mol": -1988.0, "B3LYP-D4_zero_point_energy_kJ_per_mol": 400.4, "symmetry_number": 24, "searched": {"relaxations by the learned potential": 264, "constitutions ranked by DFT": 5, "forms that DFT began to relax": 3}, "its_clusters_with_outer_waters": [{"hydrogen_bonds_given_to_the_outer_waters": 12, "hydrogen_bonds_taken_from_them": 3, "ωB97M-V_charge_on_them_e": 1.01, "B3LYP-D4_bonds_to_the_centre_Å": {"H₂O": [1.98, 1.987, 1.99, 2.017, 2.017, 2.024]}, "ωB97M-V_chemical_potential_less_that_with_no_outer_waters_kJ_per_mol": -96.3}, {"hydrogen_bonds_given_to_the_outer_waters": 12, "hydrogen_bonds_taken_from_them": 2, "ωB97M-V_charge_on_them_e": 1.02, "B3LYP-D4_bonds_to_the_centre_Å": {"H₂O": [1.986, 1.995, 1.997, 2.0, 2.007, 2.009]}, "ωB97M-V_chemical_potential_less_that_with_no_outer_waters_kJ_per_mol": -104.4}, {"hydrogen_bonds_given_to_the_outer_waters": 12, "hydrogen_bonds_taken_from_them": 2, "ωB97M-V_charge_on_them_e": 1.03, "B3LYP-D4_bonds_to_the_centre_Å": {"H₂O": [1.986, 1.988, 1.999, 2.001, 2.006, 2.012]}, "ωB97M-V_chemical_potential_less_that_with_no_outer_waters_kJ_per_mol": -103.5}]}, {"species": "C₂H₄NO₂⁻", "spin": "singlet", "most_positive_proton": {"on": "N", "ωB97M-V_charge_e": 0.298, "B3LYP-D4_bond_length_Å": 1.021}, "ωB97M-V_most_negative_donor's_charge_e": -0.8, "ωB97M-V_levels_eV": {"highest filled": -9.152, "lowest empty": 1.204}, "ωB97M-V_dipole_D": 8.14, "ωB97M-V_SMD_solvation_energy_kJ_per_mol": -314.9, "B3LYP-D4_zero_point_energy_kJ_per_mol": 174.2, "symmetry_number": 1, "searched": {"relaxations by the learned potential": 132, "constitutions ranked by DFT": 1, "forms that DFT began to relax": 1}, "its_clusters_with_outer_waters": [{"hydrogen_bonds_given_to_the_outer_waters": 0, "hydrogen_bonds_taken_from_them": 6, "ωB97M-V_charge_on_them_e": -0.44, "ωB97M-V_chemical_potential_less_that_with_no_outer_waters_kJ_per_mol": -21.5}, {"hydrogen_bonds_given_to_the_outer_waters": 0, "hydrogen_bonds_taken_from_them": 6, "ωB97M-V_charge_on_them_e": -0.46, "ωB97M-V_chemical_potential_less_that_with_no_outer_waters_kJ_per_mol": -17.7}, {"hydrogen_bonds_given_to_the_outer_waters": 0, "hydrogen_bonds_taken_from_them": 5, "ωB97M-V_charge_on_them_e": -0.42, "ωB97M-V_chemical_potential_less_that_with_no_outer_waters_kJ_per_mol": -10.9}]}, {"species": "[Cr(C₂H₄NO₂)(H₂O)₄]²⁺", "spin": "quartet", "spins_tried": ["quartet"], "ωB97M-V_⟨S²⟩": 3.769, "coordination_number": 6, "shape": "octahedral", "opposite_each_other": ["H₂O and H₂O", "H₂O and amine N of C₂H₄NO₂", "H₂O and carboxyl O of C₂H₄NO₂"], "bonds_to_the_centre": [{"donor": "carboxyl O of C₂H₄NO₂", "B3LYP-D4_lengths_Å": [1.916], "ωB97M-V_bond_orders": [0.51]}, {"donor": "amine N of C₂H₄NO₂", "B3LYP-D4_lengths_Å": [2.051], "ωB97M-V_bond_orders": [0.43]}, {"donor": "H₂O", "B3LYP-D4_lengths_Å": [2.011, 2.012, 2.036, 2.037], "ωB97M-V_bond_orders": [0.34, 0.34, 0.3, 0.3]}], "ωB97M-V_charges_e": {"Cr": 1.56, "C₂H₄NO₂": -0.36, "H₂O, on average": 0.2}, "ωB97M-V_spin_on_the_centre": 2.97, "most_positive_proton": {"on": "O", "ωB97M-V_charge_e": 0.452, "B3LYP-D4_bond_length_Å": 0.974}, "ωB97M-V_levels_eV": {"highest filled": -10.631, "lowest empty": -0.029}, "ωB97M-V_dipole_D": 21.55, "ωB97M-V_SMD_solvation_energy_kJ_per_mol": -1045.4, "B3LYP-D4_zero_point_energy_kJ_per_mol": 453.0, "symmetry_number": 1, "searched": {"relaxations by the learned potential": 528, "constitutions ranked by DFT": 64, "forms that DFT began to relax": 21}, "other_forms": [{"form": "[Cr(C₂H₅NO₂)(OH)(H₂O)₄]²⁺", "spin": "quartet", "shape": "octahedral", "donors": {"carboxyl O of C₂H₅NO₂": 1, "H₂O": 4, "OH": 1}, "the_ligands'_movable_protons_are_on": {"amine N": 1}, "free_energy_above_it_with_no_outer_waters_kJ_per_mol": {"ωB97M-V": 7.7, "PBE0-D3(BJ)": 8.0, "r²SCAN-D4": -2.5, "LC-ωPBE-D3(BJ)": 13.4}}], "B3LYP-D4_harmonic_wavenumbers_cm⁻¹": "58 74 88 107 122 134 157 164 174 188 190 193 196 233 318 357 390 410 416 432 449 466 481 489 491 532 588 669 702 719 722 738 756 925 946 1054 1131 1164 1308 1317 1364 1416 1576 1582 1584 1589 1612 1701 3091 3155 3465 3531 3711 3715 3717 3721 3787 3787 3792 3795", "B3LYP-D4_atoms_Å": "Cr 0.000 0.000 0.000; N -1.911 -0.742 -0.065; C -2.129 -1.661 1.077; C -1.083 -1.420 2.157; O -0.060 -0.695 1.785; O -1.189 -1.903 3.278; H -2.092 -1.218 -0.954; H -2.565 0.047 -0.018; H -2.013 -2.701 0.736; H -3.137 -1.550 1.497; O -0.067 0.677 -1.919; O 0.680 -1.767 -0.681; O 1.915 0.665 0.203; O -0.695 1.771 0.651; H -0.894 1.067 -2.251; H -0.593 1.960 1.601; H 2.598 0.261 -0.361; H 1.111 -1.779 -1.554; H 2.067 1.626 0.181; H 0.650 1.273 -2.200; H -0.423 2.572 0.170; H 1.244 -2.284 -0.078", "forms_compared_with_outer_waters": {"about": "Each is from its own search, and as DFT left it. Their free energies are by ωB97M-V and the learned potential's vibrations, and are unsure by about 10 kJ/mol. ", "forms": [{"form": "[Cr(C₂H₄NO₂)(H₂O)₄]²⁺", "spin": "quartet", "shape": "octahedral", "donors": {"amine N of C₂H₄NO₂": 1, "carboxyl O of C₂H₄NO₂": 1, "H₂O": 4}, "free_energy_kJ_per_mol": 0}, {"form": "[Cr(C₂H₅NO₂)(OH)(H₂O)₄]²⁺", "spin": "quartet", "shape": "octahedral", "donors": {"carboxyl O of C₂H₅NO₂": 1, "H₂O": 4, "OH": 1}, "the_ligands'_movable_protons_are_on": {"amine N": 1}, "free_energy_kJ_per_mol": 1}]}, "its_clusters_with_outer_waters": [{"hydrogen_bonds_given_to_the_outer_waters": 8, "hydrogen_bonds_taken_from_them": 1, "ωB97M-V_charge_on_them_e": 0.68, "B3LYP-D4_bonds_to_the_centre_Å": {"carboxyl O of C₂H₄NO₂": [1.964], "amine N of C₂H₄NO₂": [2.072], "H₂O": [1.993, 1.997, 2.005, 2.008]}, "ωB97M-V_chemical_potential_less_that_with_no_outer_waters_kJ_per_mol": -67.5}], "the_first_cluster's_B3LYP-D4_atoms_Å": "Cr 0.000 0.000 0.000; N -2.024 -0.425 -0.120; C -2.360 -1.495 0.844; C -1.319 -1.572 1.953; O -0.199 -0.952 1.706; O -1.529 -2.207 2.984; H -2.300 -0.695 -1.068; H -2.543 0.430 0.100; H -2.351 -2.465 0.327; H -3.359 -1.353 1.279; O 0.031 0.889 -1.788; O 0.366 -1.763 -0.888; O 1.954 0.293 0.259; O -0.421 1.728 0.926; H -0.835 1.228 -2.182; H 0.030 1.856 1.808; H 2.580 -0.113 -0.412; H 0.692 -1.657 -1.827; H 2.294 1.196 0.523; H 0.733 1.573 -1.933; H -0.241 2.562 0.409; H 1.081 -2.291 -0.429; O 3.492 -0.933 -1.491; H 4.274 -0.409 -1.790; H 2.891 -1.025 -2.264; O 1.404 -1.239 -3.281; H 1.293 -1.784 -4.100; H 0.935 -0.401 -3.425; O 1.177 -2.847 -5.467; H 0.264 -3.070 -5.708; H 1.559 -2.477 -6.280; O 1.565 -0.455 3.742; H 2.463 -0.688 3.458; H 0.976 -0.759 3.011; O -2.408 4.153 -1.606; H -2.457 4.905 -2.215; H -1.502 4.192 -1.215; O 1.941 2.773 -2.088; H 2.160 3.078 -2.982; H 2.786 2.518 -1.682; O -2.258 1.697 -2.734; H -2.378 2.624 -2.397; H -2.278 1.769 -3.701; O 2.818 2.639 1.159; H 2.469 3.356 0.607; H 2.233 2.624 1.952; O 2.507 -3.009 0.099; H 2.650 -2.836 1.043; H 3.086 -2.367 -0.367; O 0.083 3.968 -0.454; H 0.812 3.708 -1.063; H 0.423 4.705 0.076; O 0.999 2.112 3.154; H 1.248 1.211 3.496; H 0.671 2.620 3.911; O 5.679 0.574 -2.217; H 5.550 1.076 -3.038; H 5.862 1.251 -1.546"}], "run_times": ["a search by a learned potential (OrbMol-v2, with a cheap continuum), with single points by B3LYP-D4 in C-PCM water in PySCF, 3 runs (3 to 19 atoms): 18 to 192 s each on 8 vCPUs (AMD EPYC).", "relaxation of the likeliest forms by B3LYP-D4 in C-PCM water, in PySCF (19 atoms): 407 s on 8 vCPUs (AMD EPYC).", "a search by a learned potential (OrbMol-v2, with a cheap continuum), with single points and forces by B3LYP-D4 in C-PCM water in PySCF, 4 runs (19 to 25 atoms): 285 to 1,341 s each on 8 vCPUs (AMD EPYC, Intel Xeon).", "relaxation of the likeliest forms by B3LYP-D4 in C-PCM water, in PySCF, 2 runs (3 to 9 atoms): 17 to 30 s each on 4 vCPUs (AMD EPYC).", "vibrations by B3LYP-D4 in C-PCM water, in PySCF, 2 runs (3 to 9 atoms): 5 to 64 s each on 4 vCPUs (AMD EPYC, Intel Xeon).", "def2-TZVPD single points in PySCF, in four functionals in SMD water, and in ωB97M-V also in C-PCM and a vacuum, 10 runs (3 to 25 atoms): 11 to 1,358 s each on 4 vCPUs (AMD EPYC).", "vibrations by B3LYP-D4 in C-PCM water, in PySCF, 3 runs (19 to 25 atoms): 349 to 940 s each on 16 vCPUs (AMD EPYC, Intel Xeon).", "a search of outer waters by a learned potential (OrbMol-v2, with a cheap continuum), 8 runs (45 to 61 atoms): 605 to 1,562 s each on 32 vCPUs (AMD EPYC, Intel Xeon).", "relaxation with outer waters by B3LYP-D4 in C-PCM water, in PySCF, 6 runs (45 to 55 atoms): 525 to 1,339 s each on 16 vCPUs (AMD EPYC, Intel Xeon).", "vibrations with outer waters by B3LYP-D4 in C-PCM water, in PySCF, 16 runs (45 to 58 atoms): 1,414 to 2,544 s each on 32 vCPUs (AMD EPYC, Intel Xeon).", "def2-TZVPD single points in PySCF, in three functionals in SMD water, 6 runs (45 to 55 atoms): 602 to 2,023 s each on 16 vCPUs (AMD EPYC, Intel Xeon).", "relaxation of the likeliest forms by B3LYP-D4 in C-PCM water, in PySCF, 4 runs (25 atoms): 197 to 1,109 s each on 16 vCPUs (AMD EPYC, Intel Xeon).", "relaxation with outer waters by B3LYP-D4 in C-PCM water, in PySCF, 2 runs (58 to 61 atoms): 1,052 to 1,109 s each on 32 vCPUs (AMD EPYC, Intel Xeon).", "def2-TZVPD single points in PySCF, in three functionals in SMD water, 2 runs (58 to 61 atoms): 1,107 to 1,358 s each on 32 vCPUs (AMD EPYC)."]}